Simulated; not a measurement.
{"formula": "Mn2Ru3Ga", "space_group": "Cmmm", "property": "relaxed structure and formation energy", "method": {"name": "r²SCAN", "program": "dft", "known_error": "On magnetic metals in our tests, it missed measured formation enthalpies by 0.08 eV per atom and volumes by 2% on average. Its competing phases and elements may have used any of our builds. Put on one zero, their energies agreed within 0.13 meV per atom in nine of ten, but about one magnetic run in fifty ended in another state."}, "notes": ["A learned potential took the relaxation's first steps, and DFT finished it. No distortion of lower symmetry was looked for, except any that an order of spins or orbitals brings, so the crystal may be unstable against one.", "The hull is built from a list of measured and predicted phases of these elements, in the same method. Most of those were relaxed by a learned potential and then loosely by DFT, which in a few left the potential's cell as it was.", "In our tests the cohesive energies of 22 transition metals missed by 0.4 eV per atom on average, and a compound carries its elements' errors in proportion.", "The states at the Fermi level are averaged over about 0.1 eV.", "A label such as Ru1 counts that element's sites, in the structure's order.", "The formation energy is relative to antiferromagnetic δ-Mn (lower in r²SCAN than its usual form), hcp Ru and α-Ga.", "Our list of phases has no other structure of this formula, so none was compared.", "r²SCAN can give a metal moments that are too large, or that the real one lacks, and can choose the wrong order.", "r²SCAN's large moments on Mn made several metals' volumes over 5% too large in our tests."], "structure": {"cell": {"a": 4.21, "b": 12.629, "c": 3.019}, "sites": [["Mn", "4i", 0, 0.3319, 0], ["Ru", "2c", 0.5, 0, 0.5], ["Ru", "4j", 0, 0.1673, 0.5], ["Ga", "2a", 0, 0, 0]], "relaxed_in": "r²SCAN", "before_relaxation": {"source": "a calculated one from the Alexandria database", "space_group": "Cmmm", "cell": {"a": 4.245, "b": 12.714, "c": 3.017}, "sites": [["Mn", "4i", 0, 0.3334, 0], ["Ru", "2c", 0.5, 0, 0.5], ["Ru", "4j", 0, 0.1692, 0.5], ["Ga", "2a", 0, 0, 0]]}}, "values": {"formation_energy_eV_per_atom": -0.234, "energy_above_hull_meV_per_atom": 31, "cohesive_energy_eV_per_atom": 4.93, "band_gap_eV": 0.0, "states_at_fermi_level_per_eV_per_atom": 0.7, "unenhanced_sommerfeld_coefficient_mJ_per_K2_per_mol_of_atoms": 1.66, "density_g_per_cm3": 9.99, "volume_Å3_per_atom": 13.38, "magnetic_order": "antiferromagnetic", "kind_of_order_is_decided_in_this_method": true, "net_moment_μB_per_formula_unit": 0.0, "dimensions_of_bonding": 3, "is_polar": false, "nearest_neighbours_Å": {"Mn–Ru": 2.57, "Ru–Ga": 2.59}, "neighbours": {"Mn": "8 Ru (2 at 2.57, 4 at 2.59 and 2 at 2.60 Å), 4 Mn (2 at 2.95 and 2 at 3.02 Å) and 2 Ga at 2.99 Å", "Ru1": "4 Ga at 2.59 Å, 4 Mn at 2.60 Å and 6 Ru (4 at 2.98 and 2 at 3.02 Å)", "Ru2": "6 Mn (2 at 2.57 and 4 at 2.59 Å), 2 Ga at 2.60 Å and 6 Ru (2 at 2.97, 2 at 2.98 and 2 at 3.02 Å)", "Ga": "8 Ru (4 at 2.59 and 4 at 2.60 Å), 4 Mn at 2.99 Å and 2 Ga at 3.02 Å"}, "lowest_mixture_of_other_formulas": [{"formula": "Ru2MnGa", "space_group": "Fm-3m", "share_of_atoms": 0.667, "formation_energy_eV_per_atom": -0.337, "structure_is_from": "the Materials Project"}, {"formula": "MnRu", "space_group": "Pm-3m", "share_of_atoms": 0.333, "formation_energy_eV_per_atom": -0.122, "structure_is_by_analogy": true}], "energy_above_that_mixture_meV_per_atom": 31}, "run_times": {"relaxation_and_ground_state": ["The learned potential PET-OMat, first guess at the structure, which DFT may not use (6 atoms): 9 s on 4 vCPUs (AMD EPYC).", "r²SCAN single point, 2 runs (6 atoms, spin-polarised): 13 s (120 k-points) and 45 s (486 k-points, light settings) on 4 vCPUs (AMD EPYC).", "r²SCAN relaxation, 4 runs (spin-polarised): from 12 s (6 atoms, 480 k-points, 6 steps) to 20 s (12 atoms, 216 k-points, 6 steps) on 16 vCPUs (AMD EPYC), summing to 63 s.", "r²SCAN single point, 9 runs (spin-polarised): from 15 s (6 atoms, 486 k-points, light settings) to 31 s (6 atoms, 1,080 k-points) on 4 vCPUs (AMD EPYC), summing to 3.0 min.", "r²SCAN single point, 9 runs (12 atoms, spin-polarised): from 8 s (270 k-points, light settings) to 15 s (336 k-points, light settings) on 16 vCPUs (AMD EPYC), summing to 1.7 min.", "r²SCAN single point with band energies (12 atoms, 540 k-points, bands at 267 k-points, spin-polarised): 33 s on 16 vCPUs (AMD EPYC).", "Together these used 69 vCPU-minutes."]}}